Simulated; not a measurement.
{"material": "amorphous In₈₅Mg₁₅ oxide", "nominal_atomic_percent": {"In": 35.05, "Mg": 6.19, "O": 58.76}, "how_its_cells_were_made": "The learned potential PET-MAD-S 1.6 cooled 6 melts of about 97 atoms (starting temperature 2900 to 3300 K) at 72 to 580 K/ps, with its pressure corrected to DFT's, to 45% of their starting temperature, and then to 300 K in a few ps. VASP, in r²SCAN+rVV10 without spin, then relaxed each glass's atoms and volume at 0 K. Springs kept the hot anions from pairing. So fast a quench leaves more disorder than a real glass has, and the composition may really crystallise or unmix.", "cell": "Number 2 of 6. One cell's values scatter about the glass's.", "atoms_in_the_cell": {"In": 34, "Mg": 6, "O": 57}, "structure": {"method": "A learned potential's quench, last relaxed in r²SCAN+rVV10 by our DFT code.", "cubic_cell_side_angstrom": 10.865, "positions_angstrom": {"In": [[5.17, 2.93, 10.48], [7.9, 0.31, 0.52], [5.21, 10.66, 6.06], [5.26, 2.74, 4.79], [8.11, 1.98, 6.31], [7.15, 10.2, 3.51], [8.88, 5.98, 7.79], [3.3, 3.01, 7.55], [7.54, 3.24, 2.47], [8.94, 2.93, 9.84], [0.96, 1.67, 9.32], [0.18, 10.23, 0.5], [6.61, 7.21, 4.88], [0.93, 7.72, 8.5], [10.32, 4.27, 1.86], [0.39, 7.07, 5.36], [5.88, 5.08, 7.55], [1.33, 4.8, 10.18], [1.76, 7.05, 2.32], [10.07, 8.93, 3.06], [0.14, 3.42, 6.72], [4.23, 6.49, 10.16], [6.58, 8.44, 9.09], [3.63, 10.4, 9.54], [5.15, 8.39, 1.68], [10.22, 1.27, 3.68], [3.07, 5.36, 5.26], [3.73, 8.04, 6.92], [4.06, 4.54, 1.87], [4.62, 0.74, 1.94], [2.25, 10.32, 3.65], [8.84, 9.22, 6.16], [9.49, 7.78, 10.79], [1.53, 10.58, 6.76]], "Mg": [[9.46, 10.57, 8.71], [8.73, 4.62, 4.99], [6.62, 0.57, 8.54], [7.3, 5.43, 10.76], [2.04, 2.59, 4.08], [1.77, 2.1, 1.26]], "O": [[1.23, 0.8, 4.94], [7.65, 10.12, 9.62], [4.58, 6.9, 5.34], [6.66, 8.02, 3.0], [0.04, 0.81, 7.72], [7.34, 5.67, 6.06], [3.75, 3.89, 3.78], [4.78, 8.54, 10.48], [8.47, 4.07, 0.64], [2.29, 6.53, 9.66], [5.58, 2.82, 1.85], [8.17, 7.95, 7.72], [0.27, 8.11, 1.28], [7.05, 1.97, 9.97], [1.42, 3.57, 8.44], [4.59, 4.13, 6.24], [0.4, 10.72, 2.49], [3.63, 9.65, 2.26], [2.03, 3.45, 5.85], [1.85, 0.49, 10.78], [2.98, 3.5, 0.41], [7.46, 4.94, 8.89], [8.79, 4.83, 3.1], [0.56, 2.77, 2.75], [2.06, 6.73, 6.73], [8.21, 0.14, 7.21], [9.01, 9.51, 1.3], [5.45, 5.1, 0.31], [9.73, 2.7, 5.18], [0.14, 3.14, 10.77], [0.08, 8.81, 6.72], [0.91, 5.49, 1.22], [10.37, 6.29, 9.33], [9.26, 7.7, 4.62], [3.31, 9.82, 5.67], [4.65, 0.9, 10.67], [5.47, 0.73, 4.12], [9.05, 10.46, 4.37], [2.89, 1.41, 2.76], [10.19, 5.38, 6.25], [10.59, 9.15, 9.59], [6.7, 9.27, 5.43], [9.17, 3.16, 7.79], [1.18, 8.47, 3.88], [8.43, 1.38, 2.35], [9.74, 0.9, 10.31], [4.53, 4.04, 8.87], [5.94, 1.67, 6.8], [1.46, 5.79, 4.01], [5.13, 6.96, 8.24], [7.52, 7.3, 10.66], [3.73, 6.65, 1.69], [5.26, 9.95, 8.07], [2.48, 9.16, 8.29], [6.29, 10.38, 1.65], [7.23, 3.16, 4.65], [2.86, 1.06, 8.07]]}}, "density": {"method": "The volume that VASP's r²SCAN+rVV10 gave after the learned potential's quench.", "known_error": "It was 4% from the measured density (root mean square) in 45 oxide glasses and dense films.", "g_per_cm3": 6.42}, "thermal_conductivity": {"method": "Calculated by the harmonic theory of Allen and Feldman, in r²SCAN+rVV10 without spin, by our plane-wave PAW DFT code. That relaxed the cell's atoms again at its volume, to 0.003 eV/Å, and found its force constants by perturbation theory, at 500 eV and Γ. They were interpolated to 4×4×4 wavevectors, with the long-ranged forces of the Born charges. A mode's diffusivity sums its couplings to the others by the heat flux, and we gave that sum's delta function a Gaussian's standard deviation of 1.1 meV, which is four spacings of the lower half of the modes. The modes have Bose–Einstein statistics, and the structure is frozen at every temperature. Anharmonicity, the long free paths of sound waves, any electrons' heat and a film's interfaces are left out.", "known_error": "It usually reads low, and it failed its check on films. For about 55 bulk oxide glasses at room temperature, it gave a median 0.8 of the measured value, and 0.65 to 1.1 for eight in ten. About a quarter of those were measured as diffusivities, which we multiplied by our own heat capacities. For 19 oxide and nitride films the median was 0.8 too, but that range was 0.5 to 1.6, and it predicted the changes between one laboratory's films no better than assuming none. In–Zn and In–Ga–Zn oxides read 0.45 to 0.75, and no oxide of Hf or Zr could be checked. Other temperatures are nearly unchecked, and the cold values can be much lower still, as Si₃N₄'s was at 100 K.", "at_300_k_w_per_m_k": 0.732, "along_x_y_and_z_at_300_k_w_per_m_k": [0.744, 0.686, 0.765], "by_temperature_w_per_m_k": {"100 K": 0.397, "150 K": 0.531, "200 K": 0.624, "250 K": 0.688, "300 K": 0.732, "400 K": 0.784, "500 K": 0.811, "600 K": 0.827}}, "dielectric_response": {"method": "Perturbation theory in r²SCAN+rVV10 by our DFT code, on a shifted 2×2×2 mesh, with the ions' part from the harmonic modes at Γ. One soft mode can dominate that part in a cell.", "known_error": "These weren't themselves checked against measurements. In 356 oxide cells both constants were a median 2% above those of a method in VASP, whose static constant erred by about 25% against measured oxides. That one was 1.6 to 1.8 times too high for five of nine films with much La or Zr, and only 0.4 to 0.6 of the four highest measured constants, those of Nb₂O₅, SrTa₂O₆, LaLuO₃ and a bismuth borate.", "electronic_dielectric_constant": 4.34, "static_dielectric_constant": 16.3, "mean_born_charges_e": {"In": 3.2, "Mg": 2.05, "O": -2.12}}, "notes_on_the_results": {"remarks": ["2 of the 6 melts showed Bragg peaks at first, and ended amorphous only when cooled again, faster."]}, "run_times": ["r²SCAN+rVV10 relaxation, perturbation theory with a field and Allen–Feldman sums in our DFT code (97 atoms): 636 s on 16 vCPUs (AMD EPYC)."]}